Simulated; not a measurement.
{"material": "amorphous In₇₅Zn₂₅ oxide", "family": "amorphous oxide semiconductors", "design": {"base": "In", "second": "Zn", "second_percent": 25, "third": null, "third_percent": 0, "fourth": null, "fourth_percent": 0}, "nominal_atomic_percent": {"In": 31.58, "O": 57.89, "Zn": 10.53}, "method": "One cell of this glass, which learned potentials quenched from the melt and DFT then relaxed. One cell's values scatter about the glass's. Springs kept the hot anions from pairing. So fast a quench leaves more disorder than a real glass has, and the composition may really crystallise or unmix. VASP then calculated the cells in r²SCAN+rVV10 at one k-point, without spin. A cell counts as relaxed if no force is over 0.15 eV/Å. A learned potential proposes how the ions follow a strain or a field, and directions in which it slides are pinned. That can leave one cell's modulus a fifth too high. The moduli are Voigt's averages, an upper bound. Neighbours are counted within 1.32 times the cation's usual distance to its three nearest anions, and their means are over the cations. The mean bond length averages each kind of bond's median. The formation energy is from the elements' crystals and molecules, whose runs had their own cutoff and k-meshes, with no correction. The electrons' responses are plain r²SCAN's. The spectrum is of independent electrons on a finer mesh, with the empty bands raised by HSE06's shift. Tauc's line is fitted where α is 30,000 to 200,000 per cm, and no gap is given where it ends well below the cells' lowest transitions. The index is at 633 nm, from ε∞ in a finite field, with that spectrum's dispersion.", "check_against_measurements": {"summary": "Against measurements on dense films and bulk glasses of oxides and oxynitrides, this method's mean error, and its root-mean-square error in a change, were: density 1% low and 5% (45 cases); Young's modulus 18% low and 21% (29 cases); index 1% high and 3% (34 cases); dielectric constant κ 3% low and 37% (76 cases); Tauc gap 13% low and 23% (31 cases, and 1 with no value). Over amorphous materials of all sorts, they were 1% high and 2% for 50 bond lengths, and 1% high and 13% for 53 coordination numbers. No formation energy or thermal conductivity was compared.", "properties": {"density": {"bar": "met", "least_change_taken_as_resolved": "12%"}, "Young's modulus": {"bar": "missed, with an error in a change of 21% (23% among films), against a bar of 11% and 64% for predicting no change", "least_change_taken_as_resolved": "26%"}, "refractive index": {"bar": "missed, with an error in a change of 4.1% among films, against a bar of 3.5% and 19% for predicting no change", "least_change_taken_as_resolved": "7%"}, "dielectric constant κ": {"bar": "missed, with an error in a change of 37% (45% among films), against a bar of 15% and 90% for predicting no change", "least_change_taken_as_resolved": "57%"}, "mean bond length": {"bar": "missed, with an error in a change of 2.7% among films, against a bar of 2% and 22% for predicting no change", "least_change_taken_as_resolved": "4%"}, "mean coordination number": {"bar": "missed, with an error in a change of 13% (15% among films), against a bar of 10% and 69% for predicting no change", "least_change_taken_as_resolved": "17%"}}}, "atoms_in_the_cell": {"In": 32, "O": 59, "Zn": 11}, "density_g_per_cm3": 6.54, "youngs_modulus_gpa": 104.776, "mean_coordination": 5.233, "mean_bond_length_angstrom": 2.126, "formation_energy_ev_per_atom": -1.719, "bulk_modulus_gpa": 110.5, "shear_modulus_gpa": 39.038, "failures": [], "structure_from_the_learned_potential": {"cubic_cell_side_angstrom": 11.084, "positions_angstrom": {"In": [[3.235, 4.955, 1.781], [2.669, 7.479, 5.127], [7.22, 0.839, 0.999], [6.562, 2.958, 8.816], [5.78, 7.422, 5.454], [0.42, 7.234, 2.934], [1.743, 6.084, 8.499], [5.089, 6.085, 9.923], [9.004, 9.086, 4.745], [4.024, 0.57, 8.602], [0.977, 10.727, 3.508], [6.275, 7.218, 2.015], [10.758, 3.205, 9.058], [3.109, 2.227, 4.124], [10.634, 6.315, 6.195], [1.269, 10.937, 10.332], [11.01, 2.099, 1.258], [8.077, 4.411, 6.297], [6.957, 9.101, 10.053], [6.022, 10.116, 3.31], [8.992, 1.283, 3.764], [7.913, 3.972, 0.509], [5.919, 1.977, 5.654], [3.777, 8.503, 8.128], [3.403, 10.984, 1.315], [0.642, 9.674, 7.331], [6.63, 10.278, 6.915], [0.524, 3.977, 4.095], [8.782, 5.597, 3.454], [8.819, 1.292, 6.957], [0.048, 5.42, 0.492], [2.871, 3.107, 10.047]], "O": [[9.575, 4.58, 10.399], [10.591, 1.297, 10.306], [1.664, 8.693, 3.709], [6.721, 1.223, 7.51], [1.802, 7.709, 7.131], [5.025, 5.587, 2.397], [6.11, 3.895, 6.9], [8.805, 3.092, 8.067], [5.858, 7.686, 0.021], [4.995, 2.981, 4.116], [9.794, 7.255, 4.202], [8.734, 6.128, 7.302], [5.38, 6.976, 7.892], [0.968, 3.552, 11.052], [10.657, 0.576, 7.491], [9.998, 10.332, 3.242], [3.258, 4.709, 8.136], [2.188, 3.5, 2.755], [3.268, 7.163, 9.645], [8.462, 10.952, 5.481], [1.581, 2.357, 8.44], [8.13, 10.062, 8.455], [7.745, 5.653, 1.697], [1.158, 6.028, 4.708], [1.503, 10.818, 5.638], [7.375, 8.502, 6.116], [10.97, 9.631, 9.428], [7.05, 5.674, 4.73], [10.61, 5.036, 2.459], [5.155, 8.219, 3.558], [1.713, 2.923, 5.536], [3.062, 1.032, 10.596], [3.157, 0.26, 3.438], [4.074, 8.834, 6.048], [1.159, 0.419, 1.468], [10.364, 7.873, 1.241], [1.798, 6.405, 1.501], [8.301, 10.297, 0.177], [0.219, 4.93, 7.74], [7.17, 0.747, 3.024], [8.926, 2.384, 1.645], [8.018, 2.499, 5.282], [7.665, 8.731, 2.849], [4.221, 5.985, 5.33], [5.329, 9.934, 8.672], [4.537, 2.497, 8.894], [10.225, 8.458, 6.544], [0.62, 6.779, 10.119], [10.986, 1.931, 3.519], [5.444, 10.666, 1.3], [3.829, 1.431, 6.447], [2.463, 9.5, 0.267], [9.814, 4.611, 5.073], [2.457, 10.272, 8.403], [6.823, 4.877, 9.8], [5.555, 10.95, 5.203], [3.9, 4.632, 10.959], [8.533, 7.661, 9.64], [6.908, 2.335, 10.781]], "Zn": [[8.651, 8.148, 7.7], [4.773, 5.281, 7.096], [9.163, 9.304, 1.72], [2.937, 3.118, 7.133], [5.385, 4.829, 4.101], [9.469, 10.935, 9.604], [2.156, 7.699, 0.084], [3.537, 10.671, 5.463], [8.505, 5.747, 9.197], [10.279, 8.093, 10.386], [1.027, 1.431, 6.601]]}}, "structure_relaxed_by_dft": {"cubic_cell_side_angstrom": 11.066, "positions_angstrom": {"In": [[3.218, 4.927, 1.777], [2.672, 7.471, 5.111], [7.21, 0.834, 0.995], [6.559, 2.954, 8.797], [5.772, 7.415, 5.452], [0.423, 7.22, 2.927], [1.737, 6.074, 8.487], [5.086, 6.081, 9.92], [8.994, 9.069, 4.738], [4.015, 0.577, 8.586], [0.973, 10.721, 3.501], [6.245, 7.207, 2.027], [10.74, 3.193, 9.042], [3.102, 2.214, 4.128], [10.63, 6.308, 6.182], [1.271, 10.93, 10.307], [11.007, 2.107, 1.26], [8.067, 4.409, 6.286], [6.94, 9.089, 10.052], [6.002, 10.1, 3.303], [8.976, 1.277, 3.752], [7.895, 3.965, 0.511], [5.913, 1.97, 5.632], [3.763, 8.493, 8.127], [3.405, 10.968, 1.308], [0.635, 9.665, 7.315], [6.612, 10.253, 6.916], [0.516, 3.965, 4.085], [8.767, 5.584, 3.445], [8.802, 1.289, 6.943], [0.039, 5.421, 0.484], [2.875, 3.112, 10.021]], "O": [[9.556, 4.563, 10.383], [10.58, 1.304, 10.29], [1.655, 8.688, 3.708], [6.71, 1.218, 7.499], [1.789, 7.695, 7.113], [4.994, 5.589, 2.399], [6.101, 3.882, 6.878], [8.787, 3.088, 8.055], [5.846, 7.676, 0.033], [4.989, 2.972, 4.09], [9.782, 7.237, 4.195], [8.732, 6.118, 7.288], [5.387, 6.975, 7.893], [0.978, 3.559, 11.028], [10.634, 0.575, 7.484], [9.981, 10.309, 3.228], [3.254, 4.706, 8.132], [2.17, 3.465, 2.742], [3.262, 7.144, 9.635], [8.461, 10.939, 5.462], [1.584, 2.345, 8.424], [8.108, 10.048, 8.45], [7.712, 5.64, 1.7], [1.17, 6.013, 4.685], [1.495, 10.802, 5.624], [7.372, 8.489, 6.103], [10.956, 9.62, 9.407], [7.036, 5.682, 4.726], [10.587, 5.01, 2.447], [5.118, 8.21, 3.562], [1.703, 2.933, 5.53], [3.068, 1.043, 10.585], [3.169, 0.251, 3.431], [4.075, 8.819, 6.053], [1.157, 0.414, 1.464], [10.34, 7.831, 1.235], [1.797, 6.394, 1.5], [8.297, 10.275, 0.183], [0.214, 4.914, 7.731], [7.144, 0.753, 3.02], [8.918, 2.38, 1.643], [8.007, 2.501, 5.264], [7.645, 8.709, 2.861], [4.211, 5.977, 5.333], [5.312, 9.923, 8.671], [4.536, 2.502, 8.869], [10.206, 8.446, 6.535], [0.613, 6.775, 10.093], [10.979, 1.91, 3.524], [5.445, 10.635, 1.279], [3.82, 1.443, 6.41], [2.47, 9.491, 0.246], [9.801, 4.6, 5.065], [2.451, 10.265, 8.379], [6.81, 4.868, 9.786], [5.556, 10.929, 5.2], [3.913, 4.619, 10.949], [8.501, 7.645, 9.635], [6.9, 2.322, 10.754]], "Zn": [[8.633, 8.131, 7.696], [4.779, 5.271, 7.097], [9.147, 9.271, 1.718], [2.938, 3.127, 7.11], [5.376, 4.818, 4.096], [9.448, 10.925, 9.594], [2.156, 7.69, 0.093], [3.532, 10.642, 5.45], [8.492, 5.736, 9.18], [10.255, 8.087, 10.358], [1.039, 1.428, 6.6]]}}, "run_times": ["melt and quench on the learned potential PET-MAD-S 1.6, 6 runs (100 to 102 atoms): 2,387 to 3,920 s each on 16 vCPUs (AMD EPYC, Intel Xeon).", "r²SCAN+rVV10 relaxation in VASP, 6 runs (100 to 102 atoms): 667 to 4,324 s each on 16 vCPUs (AMD EPYC, Intel Xeon).", "r²SCAN response to a field in VASP, 4 runs (100 to 102 atoms): 2,776 to 4,241 s each on 16 vCPUs (AMD EPYC).", "r²SCAN response to a field in VASP (again, by damped steps, as the Born charges had missed their sum rule) (102 atoms): 8,635 s on 16 vCPUs (AMD EPYC).", "r²SCAN+rVV10 force constants in VASP, 4 runs (100 to 102 atoms): 1,249 to 2,078 s each on 16 vCPUs (AMD EPYC, Intel Xeon).", "r²SCAN+rVV10 elastic constants in VASP, 6 runs (100 to 102 atoms): 2,410 to 4,428 s each on 16 vCPUs (AMD EPYC, Intel Xeon).", "HSE06 levels in VASP, 4 runs (100 to 102 atoms): 194 to 350 s each on 16 vCPUs (AMD EPYC, Intel Xeon).", "r²SCAN optical spectrum in VASP, 4 runs (100 to 102 atoms): 1,161 to 2,756 s each on 16 vCPUs (AMD EPYC, Intel Xeon)."]}